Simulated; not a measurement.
{"formula": "BiF4", "space_group": "I4_1/amd", "property": "plasma frequency and Fermi velocity", "method": {"name": "r²SCAN", "program": "The DFT code and BoltzTraP2 26.3.1", "known_error": "In our tests on 28 metals, its plasma frequencies missed the measured ones by 13% in the median and were mostly too high, most of all in the magnets Fe and FeSn, at 1.7 and 2.6 times the measured."}, "notes": ["BoltzTraP2 interpolated the bands from 6780 irreducible k-points. The sums over the Fermi surface are at 300 K, without spin–orbit coupling. The plasma frequency is Drude's, unscreened. All electrons are taken to have one mean free path λ, which isn't calculated. Correlations that make electrons heavier are left out."], "caution": "Some of these results are doubtful; see the notes after them.", "values": {"plasma_frequency_eV": 1.26, "rms_fermi_velocity_1e5_m_per_s": 2.82, "resistivity_times_mean_free_path_1e-16_ohm_m2": 93.6, "lowest_plasma_frequency_eV": 0.75, "highest_plasma_frequency_eV": 1.44, "resistivity_times_mean_free_path_along_best_axis_1e-16_ohm_m2": 77.4, "resistivity_times_mean_free_path_along_worst_axis_1e-16_ohm_m2": 161}, "structure": {"origin_choice": 2, "cell": {"a": 6.933, "c": 5.93}, "sites": [["Bi", "4a", 0, 0.75, 0.125], ["F", "16h", 0, 0.0592, 0.1904]], "relaxed_in": "r²SCAN", "starting_structure": "a calculated one from the Alexandria database"}, "ground_state": {"method": "r²SCAN", "program": "dft", "energy_above_hull_meV_per_atom": 64, "magnetic_order": "none"}, "notes_on_the_results": {"notes": ["The plasma frequency is 1.44 eV in the ab plane and 0.75 along c, with a root mean square of 1.26. On their own k-mesh, these sums have 0.11 states per eV and atom at the Fermi level.", "The resistivity times λ is 77.4 × 10⁻¹⁶ Ω m² in the ab plane and 161 along c, with a harmonic mean of 93.6.", "In this method it has few carriers, whose number rests on a slight overlap of the bands, so these figures are only rough.", "The remaining notes are on the crystal's structure and ground state.", "Learned potentials relaxed some other structures of this formula and put them higher, and DFT didn't calculate them, so one may still be lower.", "The ground state's bands, in r²SCAN, touch or overlap only slightly, and that functional can close a real gap."]}, "run_times": {"this_property": ["r²SCAN single point with band energies (10 atoms, 7×7×7 k-mesh, bands at 59 k-points): 14 s on 4 vCPUs (AMD EPYC).", "r²SCAN single point with band energies, 15 runs (10 atoms, 7×7×7 k-mesh): from 7 s (bands at 320 k-points) to 19 s (bands at 1,356 k-points) on 16 vCPUs (AMD EPYC), summing to 3.2 min.", "BoltzTraP2, band interpolation and Boltzmann transport, 5 runs (10 atoms, 2 bands): from 3 s (59 irreducible k-points) to 40 s (2,393 irreducible k-points) on 4 vCPUs (Intel Xeon), summing to 56 s.", "BoltzTraP2, band interpolation and Boltzmann transport (10 atoms, 2 bands, 6,780 irreducible k-points): 3.9 min on 32 vCPUs (AMD EPYC).", "Together these used 3.0 vCPU-hours."]}}